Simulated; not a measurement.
{"property": "capture of carriers at a defect's level", "host": "wurtzite GaN", "formula": "GaN", "space_group": "P6_3mc", "defect": "Sc on a site of Ga next to a vacancy of Ga", "symbol": "Sc_Ga–v_Ga", "level": "(-1/-2)", "series": ["Capture at the levels of Sc_Ga–v_Ga in wurtzite GaN", "Capture at the (-1/-2) level of Sc_Ga in wurtzite GaN, alone and with a neighbouring defect", "Capture at the (-1/-2) level of v_Ga in wurtzite GaN, alone and with a neighbouring defect"], "method": "Every value is calculated by DFT, and not measured, in our plane-wave PAW DFT code. Each is under its method's name: the screened hybrid HSE06; DD-r²SCAN, which is r²SCAN with a share of 1/ε∞ = 0.184 of unscreened exact exchange; the middle-range hybrid HISS; or plain r²SCAN, whose gap is too narrow. The cell has 156 sites, on r²SCAN's lattice, with one mean-value k-point and smooth cutoffs centred on 480 eV (HSE06 and HISS) and 510 eV (DD-r²SCAN and r²SCAN). Each charge's start came from a search of many sites, shapes and spins in r²SCAN and HSE06, on an earlier build. HSE06 relaxed those starts. To find two states that a downhill path joins, one charge's structure is then given the other charge and relaxed. Each method relaxed both states at those spins, and followed each along the line through the minima, with closed shells kept unpolarised. Lower electronic states were searched for at both minima's structures, and not at the other points. The points take a looser SCF tolerance than the default, which moved a test's energy by under 0.2 meV. Where the carrier leaves its orbital on the defect, the difference of the two curves is extended as a straight line. Levels have Kumagai and Oba's correction (Phys. Rev. B 89, 195205), and count from that method's own band edges. The ions beyond the cell are added, as a second vibration that a point charge displaces, to the relaxation energies, Huang–Rhys factors, light, barriers and cross-sections. Cross-sections follow Alkauskas, Yan and Van de Walle (Phys. Rev. B 90, 075202), on each method's anharmonic curves. All take HSE06's electron–phonon coupling with the bands within 26 meV of the edge, uncorrected for the cell's charge, and a point charge's Sommerfeld factor at HSE06's harmonic mean mass. That analysis is by our own code. There is no spin–orbit coupling, dispersion term, vibrational entropy or narrowing of the gap by vibrations.", "lab_check": {"result": "This kind missed most of the marks that were set before it was compared with measurements. Only its levels passed. The figures are HSE06's, mostly for Si, Ge and GaN, and no gate oxide or silicon nitride was checked.", "levels": "Passed in HSE06 and DD-r²SCAN, and missed in the other two. 55 of 57 were found, and missed by 0.13 eV on average (10% of the gap), and by up to 0.67. DD-r²SCAN's missed by 0.13, HISS's by 0.18 and r²SCAN's by 0.28. Differences within a host missed by 0.14 eV, which is 90% of their mean size, though those over 0.2 eV had the right sign in 93% of pairs. The only three in oxides (Ga₂O₃ and ZnO) were all about 0.4 eV too shallow (34 to 71% of their depth). HSE06's gaps of GaN and AlN are 8% too narrow, and the other hybrids' 5 to 16% too wide. Oxides' gaps may be further off.", "relaxation_energies": "Missed. 20 were too large by 0.17 eV on average (53% of the measured mean), as an offset and not a factor, and the other hybrids' were larger still. In GaN about 0.07 eV of that comes from how the measured ones are defined. Changes within a host were good to 28%, and those over 0.1 eV had the right sign in 96% of pairs. Ten phonon energies were 37% too low, largely as they leave out the ions beyond the cell.", "light": "Missed. All 16 energies were too low, by 0.45 eV on average (17%; DD-r²SCAN's missed by 12% and HISS's by 11%) and by up to 1.3 in ZnO, though changes over 0.2 eV within a host all had the right sign. Ten widths in GaN were within 11% on average, but their order was unreliable.", "cross_sections": "Missed badly. 30 of 44 got a value. The 16 that release under three times their relaxation energy were off by a median factor of 10, and by up to 10⁵. The other 14 were off by a median factor of about 6,000, and by up to 10¹⁰ or more, nearly all too low, as were all 7 at attractive centres.", "barriers": "Missed. The cross-sections' own had a value for only 11, which missed by 0.02 eV on average, or as much as their size. Of the 16 classical barriers on the curves, 8 were under 0.1 eV, and the rest were 0.12 to 2.3 eV. So a high barrier or a small cross-section here doesn't show that the real capture is slow."}, "known_error": "A random sample, of 69 levels of 25 defects, was repeated in HSE06 in a cell about twice as large, at one k-point. In gaps over 2 eV the levels moved by 0.3% of the gap on average, the relaxation energies by 1.5% of their mean and the barriers by 5% of theirs. In narrower gaps those were 1.3%, 7% and 27%, the last mostly in a few cases. Cross-sections typically moved under twofold, but at worst by over 10⁵ (in Ge). By the later, fuller set of those repeats, about one in nine distances between the minima, and one in seven Huang–Rhys factors, moved by 10% or more. Searching 26 crossings in all coordinates changed their barriers by about 20% of their mean, and lowered 5 by over 0.1 eV. In a small cell, VASP's HSE06 repeated 172 sums of the two relaxation energies to 0.3% of their mean in the wider gaps, and to 0.5% in the narrower. In one more it ended in another electronic state, and was 55% higher. A barrier that rests on an extended curve is rough. Searching 61 defects again, with three times the random moves, found a lower state at 7 of their 183 stable charges (4%).", "definitions": "Q is the mass-weighted distance along the straight line from the higher charge's minimum (x = 0) to the lower's (x = 1). A charge's relaxation energy is its energy at the other's structure above its own minimum. Its phonon energy is from the cell's curvature along Q about that minimum, and its Huang–Rhys factor counts the phonons in its relaxation. A barrier on the curves is the least classical energy at which the two states meet, with the carrier at its band's edge. Tunnelling or a crossing off the line can make a real activation energy far lower, and a repulsive centre's field adds to it. Marcus's is (released − λ)²/4λ, for the mean relaxation energy λ, where the two are within twofold. A capture is inverted if it releases more than the final charge's relaxation energy. Light's energies are vertical ones, between the level and that band's edge. They're given where they lie in the gap and both charges keep the carrier on the defect, and don't show that it glows. A width is at half height, for a Gaussian. It takes one vibration along the line for all those in the cell, and so is narrower than they would give wherever soft and stiff ones both take part. A cross-section is for direct capture by many phonons alone, into one final structure, and is the coefficient over √(3kT/m), with the density-of-states mass. It leaves out capture through excited or hydrogen-like states, other vibrations, Auger capture and light, so a real one can be far larger. The carrier is taken to be in its band, though many oxides trap holes by themselves. A host's atom between the sites, with an empty site beside it, has sometimes just swung aside by about 1 Å, with its bonds whole. A small v is a vacancy.", "notes_with_values_in_HSE06_unless_they_name_another_method": ["Some of these results are doubtful; see the notes after them."], "band_gap_eV": {"HSE06": 3.21, "DD-r²SCAN": 3.69, "HISS": 4.06, "r²SCAN": 2.36}, "level_above_valence_band_eV": {"HSE06": 1.8, "DD-r²SCAN": 2.1, "HISS": 2.25, "r²SCAN": 1.32}, "distance_between_the_minima_u½Å": {"HSE06": 1.72, "DD-r²SCAN": 1.73, "HISS": 1.77, "r²SCAN": 1.46}, "longest_move_of_an_atom_Å": {"HSE06": 0.1, "DD-r²SCAN": 0.11, "HISS": 0.11, "r²SCAN": 0.1}, "part_of_each_relaxation_energy_from_ions_beyond_the_cell_eV": 0.14, "states": [{"charge": -1, "net_spin_μB": 2, "structure_in_HSE06": "One Sc lies on a 4-fold site of Ga, with 4 N at 1.96 to 2.16 Å. A 4-fold site of Ga is empty, 2.97 Å from the Sc.", "relaxation_energy_eV": {"HSE06": 0.57, "DD-r²SCAN": 0.61, "HISS": 0.71, "r²SCAN": 0.39}, "phonon_energy_meV": {"HSE06": 35, "DD-r²SCAN": 36, "HISS": 38, "r²SCAN": 33}, "Huang_Rhys_factor": {"HSE06": 14.0, "DD-r²SCAN": 14.0, "HISS": 16.0, "r²SCAN": 9.0}}, {"charge": -2, "net_spin_μB": 1, "structure_in_HSE06": "One Sc lies on a 4-fold site of Ga, with 4 N at 1.94 to 2.16 Å. A 4-fold site of Ga is empty, 2.99 Å from the Sc.", "relaxation_energy_eV": {"HSE06": 0.59, "DD-r²SCAN": 0.65, "HISS": 0.74, "r²SCAN": 0.38}, "phonon_energy_meV": {"HSE06": 38, "DD-r²SCAN": 39, "HISS": 41, "r²SCAN": 35}, "Huang_Rhys_factor": {"HSE06": 13.0, "DD-r²SCAN": 15.0, "HISS": 16.0, "r²SCAN": 8.3}}], "electron_capture": {"reaction": "Sc_Ga–v_Ga(-1) + e⁻ → Sc_Ga–v_Ga(-2)", "centre": "repulsive", "energy_released_eV": {"HSE06": 1.41, "DD-r²SCAN": 1.59, "HISS": 1.81, "r²SCAN": 1.04}, "barrier_rests_on_an_extended_curve_in": "HSE06, DD-r²SCAN and HISS", "barrier_on_the_curves_eV": {"HSE06": "0.3 to 0.5, by where the extension begins"}, "Marcus's_barrier_eV": {"HSE06": 0.3, "DD-r²SCAN": 0.36, "HISS": 0.41, "r²SCAN": 0.28}, "emitted_light_eV": {"HSE06": 0.82, "DD-r²SCAN": 0.94, "HISS": 1.07, "r²SCAN": 0.66}, "its_width_at_0_K_eV": {"DD-r²SCAN": 0.41, "HISS": 0.45, "r²SCAN": 0.31}, "absorbed_light_that_frees_the_carrier_eV": {"HSE06": 1.98, "DD-r²SCAN": 2.2, "HISS": 2.52, "r²SCAN": 1.43}, "direct_multiphonon_cross_section_at_300_K_cm²": {"DD-r²SCAN": 1.4e-21, "HISS": 4.5e-22, "r²SCAN": 2.2e-21}, "its_range_among_the_hybrids_in_decades": 0.5, "in_HSE06": {"coupling_eV_per_u½Å": 0.004, "coupling_taken_at": "Sc_Ga–v_Ga(-2)", "Sommerfeld_factor_at_300_K": 0.034}}, "hole_capture": {"reaction": "Sc_Ga–v_Ga(-2) + h⁺ → Sc_Ga–v_Ga(-1)", "centre": "attractive", "energy_released_eV": {"HSE06": 1.8, "DD-r²SCAN": 2.1, "HISS": 2.25, "r²SCAN": 1.32}, "barrier_rests_on_an_extended_curve_in": "HSE06, DD-r²SCAN, HISS and r²SCAN", "Marcus's_barrier_eV": {"HSE06": 0.65, "DD-r²SCAN": 0.85, "HISS": 0.81, "r²SCAN": 0.57}, "emitted_light_eV": {"HSE06": 1.24, "DD-r²SCAN": 1.49, "HISS": 1.54, "r²SCAN": 0.93}, "its_width_at_0_K_eV": {"HSE06": 0.37, "DD-r²SCAN": 0.39, "HISS": 0.43, "r²SCAN": 0.32}, "absorbed_light_that_frees_the_carrier_eV": {"HSE06": 2.39, "DD-r²SCAN": 2.76, "HISS": 2.99, "r²SCAN": 1.7}, "doubts_on_the_cross_section": "In HSE06 the capture releases over three times its relaxation energy, where one vibration gives far too little, and other routes usually take over. An attractive centre often captures much faster through its hydrogen-like states.", "direct_multiphonon_cross_section_at_300_K_cm²": {"HSE06": 9.7e-20, "DD-r²SCAN": 2.3e-21, "HISS": 6.6e-21, "r²SCAN": 1.6e-18}, "its_range_among_the_hybrids_in_decades": 1.6, "in_HSE06": {"coupling_eV_per_u½Å": 0.062, "coupling_taken_at": "Sc_Ga–v_Ga(-2)", "Sommerfeld_factor_at_300_K": 23.0, "coefficient_at_300_K_cm³_per_s": 9.7e-13, "cross_section_cm²": {"150 K": 3.4e-20, "450 K": 4.6e-19}, "its_activation_energy_near_300_K_eV": 0.08}}, "agreement_between_methods": {"the_level_lies": {"in the gap's upper half": "HSE06, DD-r²SCAN, HISS and r²SCAN"}, "the_lower_barrier_on_the_curves_is": {"the electron's": "DD-r²SCAN, HISS and r²SCAN"}, "the_electron's_capture_is": {"inverted": "HSE06, DD-r²SCAN, HISS and r²SCAN"}, "the_hole's_capture_is": {"inverted": "HSE06, DD-r²SCAN, HISS and r²SCAN"}, "range_of_λ_among_the_hybrids_as_percent_of_its_mean": 22}, "atoms_in_HSE06": {"orbital_that_takes_the_carrier": "By Löwdin's projections at x = 0.5 and one k-point, which can make like atoms differ, it has 65% on N6 (mostly p) and 6% on N1 (mostly p), and 4% on the half of the atoms that is furthest from the defect.", "bonds_and_near_distances_that_change_most_Å_from_-1_to_-2": ["N1–N7 3.409 → 3.493", "Ga1–N6 1.934 → 1.852", "N6–N7 3.620 → 3.538", "N1–N4 3.413 → 3.492", "N6–Ga3 1.924 → 1.848", "N6–Ga2 1.924 → 1.853", "N8–Ga1 1.925 → 1.966", "Ga2–N10 1.958 → 1.994", "Ga3–N9 1.929 → 1.963"], "shortest_distances_between_a_vacancy's_neighbours_Å": ["N–N 3.40 → 3.42 (3.18 in the perfect crystal)", "N–N 3.41 → 3.49 (3.18 in the perfect crystal)", "N–N 3.41 → 3.49 (3.18 in the perfect crystal)", "N–N 3.53 → 3.49 (3.18 in the perfect crystal)", "N–N 3.54 → 3.57 (3.18 in the perfect crystal)", "N–N 3.62 → 3.54 (3.18 in the perfect crystal)"], "columns": "atom | place at x = 0, in Å from the defect's middle | move to x = 1, in Å | moments at x = 0 and 1, in μB | Bader charges likewise", "nearest_atoms": ["Sc1 | 0.76 -0.44 1.20 | 0.01 -0.01 0.01 | 0.01 0.00 | 1.95 1.94", "N1 | -0.91 0.52 0.83 | 0.02 -0.03 0.10 | 0.07 0.02 | -1.68 -1.69", "N2 | 0.82 -2.46 0.71 | 0.00 -0.01 0.00 | 0.00 0.00 | -1.75 -1.75", "N3 | 2.54 0.52 0.71 | 0.01 0.01 0.00 | 0.00 0.00 | -1.75 -1.75", "N4 | 0.95 -0.55 -1.82 | 0.02 -0.03 0.00 | 0.04 0.01 | -1.67 -1.68", "N5 | 0.82 -0.48 3.36 | 0.01 -0.01 0.01 | 0.00 0.00 | -1.74 -1.74", "N6 | -0.77 2.53 -1.91 | -0.01 -0.10 0.03 | 0.75 0.02 | -1.22 -1.66", "N7 | -2.58 -0.60 -1.92 | -0.01 0.00 -0.01 | 0.74 0.75 | -1.22 -1.21", "Ga1 | -0.75 2.26 -3.83 | 0.00 0.02 0.10 | 0.03 0.00 | 1.70 1.68", "Ga2 | 0.88 3.19 -1.17 | -0.09 -0.04 -0.04 | 0.03 0.00 | 1.70 1.69", "Ga3 | -2.40 3.21 -1.16 | 0.08 -0.03 -0.04 | 0.03 0.00 | 1.70 1.69", "N8 | -0.75 0.43 -4.42 | 0.00 0.01 -0.01 | 0.01 0.01 | -1.67 -1.68", "N9 | -2.39 3.24 0.77 | 0.00 0.00 -0.01 | 0.00 0.00 | -1.69 -1.69", "N10 | 0.84 5.03 -1.83 | 0.01 0.02 0.01 | 0.03 0.00 | -1.68 -1.69"]}, "curves_in_HSE06": {"columns": "x | Q in u½Å | the cell's energy in eV above its own minimum, of Sc_Ga–v_Ga(-1) | of Sc_Ga–v_Ga(-2). Brackets mark a point that the curve leaves out, as one charge's electrons are changing their state there or before it, and a dash one that wasn't obtained.", "points": ["-2.47 | -4.25 | 2.587 | –", "-1.79 | -3.08 | 1.391 | –", "-1.16 | -2.00 | 0.596 | –", "-0.56 | -0.97 | 0.141 | (0.688)", "0.00 | 0.00 | 0.000 | (0.447)", "0.25 | 0.43 | 0.028 | 0.272", "0.50 | 0.86 | 0.110 | 0.124", "0.75 | 1.29 | 0.244 | 0.032", "1.00 | 1.72 | 0.425 | 0.000", "1.53 | 2.63 | (0.717) | 0.147", "2.06 | 3.56 | – | 0.607", "2.60 | 4.49 | – | 1.405", "3.17 | 5.46 | – | 2.604"]}, "host_crystal": {"primitive_cell_Å": ["3.1839 0.0000 0.0000", "-1.5920 2.7574 0.0000", "0.0000 0.0000 5.1846"], "supercell_matrix": [[3, -1, 1], [-2, -3, 2], [1, -2, -2]], "nearest_image_Å": 12.6, "means_over_directions_in_r²SCAN": {"optical_permittivity": 5.43, "static_permittivity": 9.95, "mean_longitudinal_optical_phonon_meV": 91}, "masses_of_one_band_and_valley_in_HSE06": {"electron": {"density_of_states": 0.2, "harmonic_mean": 0.2}, "hole": {"density_of_states": 1.4, "harmonic_mean": 0.51}}}, "notes_on_the_results": {"notes_with_values_in_HSE06_unless_they_name_another_method": ["In HSE06 the range of the electron's barrier includes an extension from a point at which two orbitals seem to mix, which tends to be too high.", "In HSE06 the carrier changes its orbital on the defect between the minima. The curves keep to one orbital, so barriers beyond that change are less sure.", "In r²SCAN the carrier moves to other atoms on the way to the conduction band, and the curves follow it. Its first orbital might give a lower barrier."]}, "run_times": ["HSE06 relaxation and search for lower electronic states in our DFT code, 3 runs (155 atoms): 27 to 34 s each on one H200.", "HSE06 in our DFT code: both charges' relaxations, the points of both curves, and the searches for lower electronic states (155 atoms): 217 s on one H200.", "HSE06 relaxation of the perfect supercell, and band edges in the primitive cell, in our DFT code (156 atoms): 19 s on one H200.", "HSE06 electron–phonon couplings with the band edges in our DFT code (155 atoms): 131 s on one H200.", "DD-r²SCAN in our DFT code: both charges' relaxations, the points of both curves, and the searches for lower electronic states (155 atoms): 242 s on one H200.", "DD-r²SCAN relaxation of the perfect supercell, and band edges in the primitive cell, in our DFT code (156 atoms): 17 s on one H200.", "HISS in our DFT code: both charges' relaxations, the points of both curves, and the searches for lower electronic states (155 atoms): 283 s on one H200.", "HISS relaxation of the perfect supercell, and band edges in the primitive cell, in our DFT code (156 atoms): 28 s on one H200.", "r²SCAN in our DFT code: both charges' relaxations, the points of both curves, and the searches for lower electronic states (155 atoms): 1,659 s on 32 vCPUs (Intel Xeon).", "r²SCAN relaxation of the perfect supercell, and band edges in the primitive cell, in our DFT code (156 atoms): 12 s on one H200."]}